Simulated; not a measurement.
{"subject": "Diffusion of one Ag adatom at an A step (with a square microfacet) of Hf(0001)", "series": ["Adatoms at an A step (with a square microfacet) of Hf(0001), in which the adatom changes", "Ag adatoms at an A step (with a square microfacet) of metals' close-packed faces, in which the substrate's metal changes"], "substrate": "The cell has Hf₁₀₈ and one adatom, in 9.48 × 22.45 Å at 90°, and is 25.9 Å high. It was cut from the hcp crystal (a = 3.160 Å in PBEsol, and r²SCAN+rVV10's c/a of 1.577), with close-packed rows along x, and its lowest 54 atoms are held. The slab is the vicinal (1 0 -1 8) face, whose straight steps have no kinks and lie only four or five rows apart. The clean slab was relaxed in each semilocal method, also from one random shake, which found nothing lower by over 0.02 eV. No other reconstruction was tried, whatever the real face does.", "method": {"PBEsol": "Plane-wave PAW in the DFT code, with a cutoff of 420 eV (the middle of a smooth one), 4 × 2 k-points shifted off Γ, Gaussian smearing of 0.15 eV extrapolated to zero, and a dipole correction. Sites and saddles were run without spin, unless a test of each found a lower magnetic state. Each site and saddle is converged to 0.03 eV/Å on DFT's own forces, and each saddle's DFT curvature along its path is negative or nearly zero, unless a doubt says otherwise. Forces had an SCF tolerance of 1e-6 eV an atom, which is looser than the default. Each energy had the default, and the program's search for lower electronic states. In a magnetic slab that search keeps the order of the slab's moments.", "r²SCAN+rVV10": "Converged in the same way at its own lattice constant (+0.8%), with a cutoff of 450 eV. Its points began at PBEsol's, and it had no search of its own for other sites or paths.", "RPBE": "Converged in the same way at its own lattice constant (+2.3%), with a cutoff of 420 eV. Its points began at PBEsol's, and it had no search of its own for other sites or paths.", "search": "The learned potential PET-MAD-S v1.6.0 and then PET-OMAD-S v1.0.0, corrected to this case's 48 PBEsol points, proposed the structures. From 21 unlike places it found 8 sites and traced 6 paths between sites, and 5 exchanges with one surface atom, of which DFT followed the lowest if it came within about 0.6 eV of the hops. Every energy here is DFT's, but which sites a saddle joins, and the stability of each point in other directions, rest on that corrected potential.", "left_out": "The energies have no zero-point or thermal part, and no spin–orbit coupling. The cell is neutral, and the surface has no defects but those named."}, "known_errors": ["Against 5 measured barriers along steps, r²SCAN+rVV10's median error is 35% (0.27 eV), and against 10 measured Ehrlich–Schwoebel barriers it is 0.15 eV (120% of their mean size), with 0.68 eV the worst. PBEsol's are 39% and 136%, and RPBE's 30% and 98%. Always guessing the median measured value would err by 18% and 0.05 eV (44%), so both miss our marks. It was noticed afterwards that one measured descent probably counts from a trap at the step's brink. Counted so, r²SCAN+rVV10's median error falls to 0.10 eV (85%), which still misses. Real steps have kinks, at which descent can be easier. On flat faces, mostly of metals, r²SCAN+rVV10's barriers have a median error of 26% against 87 measurements, which misses our mark of 20%.", "Against 26 measured adsorption energies of metal atoms, nearly all on metals, r²SCAN+rVV10's median error is 26% (0.53 eV; always guessing the measured median gives 15%), and it binds too strongly in 21. That misses our mark of 10%.", "A harder search from other starts, begun on another potential, was made for 7 random cases of this sort (1 slower one had not ended, and may do worse). It changed none of 27 barriers by over 0.03 eV, and 1 more had a value in only one of the searches. Rearranged structures are only met by chance, and it met one over 0.1 eV below the usual search's lowest in none of those cases.", "In 4 random cases at steps, one more layer with a finer k-mesh and more vacuum changed barriers by a mean of 0.02 eV (4% of their mean size) and at most 0.05 eV, and adsorption energies by a mean of 0.01 eV (1% or less of their mean size) and at most 0.01 eV. It changed one case's Ehrlich–Schwoebel barriers by more, from +0.09 to -0.06 eV by a hop, and from -0.07 to -0.16 by exchange. Wider terraces weren't tried. "], "meanings": "An adsorption energy is from the clean slab and the free atom, and is negative where the atom binds. The terrace's hop runs along the step, between the first and second rows behind the edge's own. A barrier for descending counts from the lowest site at the brink, or from the terrace's if the brink has none. An Ehrlich–Schwoebel barrier is the descent's saddle less that of the terrace's hop. In an exchange the adatom takes the place of an atom of the edge, and pushes it out to the step's foot. Exchange on the terrace and along the foot isn't covered, though on some (100) faces it is the terrace's easier move.", "doubts": ["Some of these results are doubtful; see the notes after them."], "energies_eV": {"barrier for hopping on the terrace": {"PBEsol": 0.135, "r²SCAN+rVV10": 0.131, "RPBE": 0.128}, "barrier for hopping along the step's foot": {"PBEsol": 0.311, "r²SCAN+rVV10": 0.311, "RPBE": 0.244}, "barrier for descending by a hop": {"PBEsol": 0.58, "r²SCAN+rVV10": 0.564, "RPBE": 0.425}, "Ehrlich–Schwoebel barrier, by a hop": {"PBEsol": 0.599, "r²SCAN+rVV10": 0.538, "RPBE": 0.433}, "barrier for descending by exchange": {"PBEsol": 0.966, "r²SCAN+rVV10": 1.127, "RPBE": 1.18}, "Ehrlich–Schwoebel barrier, by exchange": {"PBEsol": 0.985, "r²SCAN+rVV10": 1.101, "RPBE": 1.187}, "energy at the step's foot, from the terrace": {"PBEsol": -0.386, "r²SCAN+rVV10": -0.452, "RPBE": -0.234}, "adsorption energy at the step's foot": {"PBEsol": -3.744, "r²SCAN+rVV10": -3.81, "RPBE": -2.85}}, "agreement_between_methods": ["The barrier for hopping along the step's foot spans 0.067 eV among these 3 methods, or 23% of their mean size.", "The adsorption energy at the step's foot spans 0.960 eV among these 3 methods, or 28% of their mean size.", "Of descent by a hop and descent by exchange, descent by a hop is lower in PBEsol, r²SCAN+rVV10 and RPBE.", "They agree on the sign of each energy that more than one of them gives."], "rates_per_second": {"about": "At 25, 100, 250 and 400 °C, for crossing one copy of that saddle from the site that its barrier counts from, by transition-state theory with no tunnelling or recrossing. Every method takes PBEsol's prefactors, which treat the adatom alone, on a held slab, as a quantum harmonic oscillator. The prefactors haven't been checked against measurements, and an error of 0.1 eV in a barrier changes a rate 49-fold at 25 °C and 5.6-fold at 400 °C.", "hopping on the terrace": {"prefactor": "1.4e12, 1.4e12, 1.4e12, 1.4e12 (from vibrations of 1.8, 1.9 and 3.6 THz at the site, and 2.4 and 3.6 THz across the saddle)", "note": "The barrier is under 3 kT from 250 °C in PBEsol, r²SCAN+rVV10 and RPBE. The motion is then no longer by separate hops, and the rate is only a scale.", "PBEsol": "7.4e9, 2.1e10, 7.1e10, 1.4e11", "r²SCAN+rVV10": "8.6e9, 2.4e10, 7.7e10, 1.5e11", "RPBE": "9.7e9, 2.6e10, 8.3e10, 1.6e11", "fastest_over_slowest": "1.3, 1.2, 1.2, 1.1"}, "hopping along the step's foot": {"prefactor": "2.1e12, 2.1e12, 2.1e12, 2.1e12 (from vibrations of 2.2, 2.2 and 3.2 THz at the site, and 2.0 and 3.7 THz across the saddle)", "PBEsol": "1.1e7, 1.3e8, 2.1e9, 9.7e9", "r²SCAN+rVV10": "1.1e7, 1.3e8, 2.1e9, 9.7e9", "RPBE": "1.6e8, 1.0e9, 9.2e9, 3.1e10", "fastest_over_slowest": "14, 8, 4.4, 3.2"}, "descending by a hop": {"prefactor": "1.5e12, 1.5e12, 1.5e12, 1.5e12 (from vibrations of 1.7, 1.8 and 3.7 THz at the site, and 2.2 and 3.5 THz across the saddle)", "PBEsol": "2.3e2, 2.1e4, 3.8e6, 6.6e7", "r²SCAN+rVV10": "4.3e2, 3.5e4, 5.4e6, 8.7e7", "RPBE": "9.6e4, 2.7e6, 1.2e8, 9.6e8", "fastest_over_slowest": "4.2e2, 1.2e2, 31, 14"}, "descending by exchange": {"prefactor": "1.4e12, 1.4e12, 1.4e12, 1.4e12 (assumed to be that for hopping on the terrace, so these rates may be tenfold off or more)", "PBEsol": "6.6e-5, 1.3e-1, 7.0e2, 8.3e4", "r²SCAN+rVV10": "1.3e-7, 8.5e-4, 2.0e1, 5.2e3", "RPBE": "1.6e-8, 1.6e-4, 6.1e0, 2.1e3", "fastest_over_slowest": "4.1e3, 7.8e2, 1.2e2, 40"}}, "sites_and_saddles_in_PBEsol": {"terrace site": {"nearest_neighbours_A": "2 Hf at 2.81, 1 Hf at 2.82", "distance_beyond_the_edge's_row_A": -4.4, "height_over_the_edge's_row_A": 2.17, "most_displaced_atom_of_the_slab": "Hf, by 0.03 Å", "adatom's_Hirshfeld_moment_muB": 0.0, "change_in_the_work_function_eV": -0.06, "atoms_around_the_adatom_A": "Ag 0.00 0.00 0.00; Hf 1.61 -0.49 -2.25; Hf -1.61 -0.49 -2.25; Hf 0.00 2.28 -1.66; Hf 0.00 -3.16 -2.75; Hf 3.15 2.27 -1.64; Hf -3.15 2.27 -1.63"}, "saddle on the terrace": {"energy_over_the_terrace_site_eV": 0.135, "nearest_neighbours_A": "1 Hf at 2.74, 1 Hf at 2.75, 1 Hf at 3.24", "distance_beyond_the_edge's_row_A": -3.86, "height_over_the_edge's_row_A": 2.18, "most_displaced_atom_of_the_slab": "Hf, by 0.11 Å", "adatom's_Hirshfeld_moment_muB": 0.0, "change_in_the_work_function_eV": -0.05, "adatom's_rough_share_of_the_motion_along_the_path": 0.97, "atoms_around_the_adatom_A": "Ag 0.00 0.00 0.00; Hf -0.70 -1.04 -2.43; Hf 0.97 1.81 -1.83; Hf -2.15 1.70 -1.72; Hf 2.47 -0.99 -2.30; Hf -0.62 4.26 -1.25; Hf -0.64 1.30 -4.30"}, "site at the brink": {"energy_over_the_terrace_site_eV": 0.155, "nearest_neighbours_A": "2 Hf at 2.80, 1 Hf at 2.82", "distance_beyond_the_edge's_row_A": -1.8, "height_over_the_edge's_row_A": 2.18, "most_displaced_atom_of_the_slab": "Hf, by 0.05 Å", "adatom's_Hirshfeld_moment_muB": 0.0, "change_in_the_work_function_eV": -0.02, "atoms_around_the_adatom_A": "Ag 0.00 0.00 0.00; Hf 1.62 -0.31 -2.27; Hf -1.62 -0.31 -2.27; Hf 0.00 2.24 -1.71; Hf 0.00 -3.01 -2.80; Hf 3.16 2.22 -1.70; Hf -3.16 2.22 -1.70"}, "saddle of the descent by a hop": {"energy_over_the_terrace_site_eV": 0.734, "nearest_neighbours_A": "2 Hf at 2.77", "distance_beyond_the_edge's_row_A": 1.38, "height_over_the_edge's_row_A": 1.83, "most_displaced_atom_of_the_slab": "Hf, by 0.02 Å", "adatom's_Hirshfeld_moment_muB": 0.0, "change_in_the_work_function_eV": 0.05, "adatom's_rough_share_of_the_motion_along_the_path": 0.98, "atoms_around_the_adatom_A": "Ag 0.00 0.00 0.00; Hf -1.58 -0.92 -2.08; Hf 1.58 -0.92 -2.08; Hf 0.00 -3.45 -2.60; Hf 1.58 1.50 -3.96; Hf -1.58 1.50 -3.96"}, "saddle of the descent by exchange": {"energy_over_the_terrace_site_eV": 1.12, "nearest_neighbours_A": "1 Hf at 2.69, 1 Hf at 2.80, 1 Hf at 2.83, 1 Hf at 3.14", "distance_beyond_the_edge's_row_A": -0.58, "height_over_the_edge's_row_A": 0.96, "most_displaced_atom_of_the_slab": "Hf, by 1.86 Å, with its neighbours 1 Hf at 2.66, 1 Ag at 2.69, 1 Hf at 2.94, 1 Hf at 3.03, 1 Hf at 3.14 Å", "adatom's_Hirshfeld_moment_muB": 0.0, "change_in_the_work_function_eV": 0.03, "adatom's_rough_share_of_the_motion_along_the_path": 0.6, "atoms_around_the_adatom_A": "Ag 0.00 0.00 0.00; Hf -0.94 2.42 -0.68; Hf 1.56 -1.85 -1.41; Hf -1.69 -1.81 -1.36; Hf 2.98 0.71 -0.70; Hf 1.39 0.59 -3.12; Hf -3.38 0.78 -0.71; Hf -1.68 0.60 -3.13"}, "site at the step's foot": {"energy_over_the_terrace_site_eV": -0.386, "nearest_neighbours_A": "2 Hf at 2.83, 2 Hf at 3.01, 1 Hf at 3.08", "distance_beyond_the_edge's_row_A": 2.61, "height_over_the_edge's_row_A": -0.12, "most_displaced_atom_of_the_slab": "Hf, by 0.05 Å", "adatom's_Hirshfeld_moment_muB": 0.0, "change_in_the_work_function_eV": 0.02, "atoms_around_the_adatom_A": "Ag 0.00 0.00 0.00; Hf 1.59 -0.14 -2.34; Hf -1.59 -0.14 -2.34; Hf -1.56 -2.53 -0.44; Hf 1.56 -2.53 -0.44; Hf 0.00 2.55 -1.73; Hf 0.00 -2.80 -2.94"}, "saddle along the step's foot": {"energy_over_the_terrace_site_eV": -0.075, "nearest_neighbours_A": "1 Hf at 2.68, 1 Hf at 2.88, 1 Hf at 3.21", "distance_beyond_the_edge's_row_A": 3.27, "height_over_the_edge's_row_A": -0.2, "most_displaced_atom_of_the_slab": "Hf, by 0.12 Å", "adatom's_Hirshfeld_moment_muB": 0.0, "change_in_the_work_function_eV": -0.01, "adatom's_rough_share_of_the_motion_along_the_path": 0.97, "atoms_around_the_adatom_A": "Ag 0.00 0.00 0.00; Hf 0.48 -0.84 -2.50; Hf -1.15 1.92 -1.81; Hf 0.45 -3.14 -0.54; Hf 2.00 1.86 -1.75; Hf -2.66 -0.80 -2.33"}}, "clean_surface": {"work_function_eV": {"PBEsol": 4.02, "r²SCAN+rVV10": 4.0, "RPBE": 3.8}, "largest_Hirshfeld_moment_of_an_atom_muB": {"PBEsol": 0.0, "r²SCAN+rVV10": 0.83, "RPBE": 0.3}}, "free_atom": {"moment_muB": {"PBEsol": 1.0, "r²SCAN+rVV10": 1.0, "RPBE": 1.0}}, "notes_on_the_results": {"doubts": ["For the clean slab, the program warned in r²SCAN+rVV10 that a lower magnetic order may exist.", "For the site at the step's foot, the program warned in RPBE that it couldn't confirm the electronic state as the lowest.", "The clean slab is magnetic in r²SCAN+rVV10 (up to 0.83 μB on an atom) and RPBE (up to 0.30 μB on an atom), but not in PBEsol. That magnetism may be an error of the functional, which its values then carry."]}, "run_times": ["r²SCAN+rVV10 relaxation of a bulk metal in the DFT code (2 atoms): 16 s on 8 vCPUs (AMD EPYC).", "r²SCAN+rVV10 relaxation of a clean slab (108 atoms): 585 s on one H100.", "PBEsol relaxation of a bulk metal in the DFT code (2 atoms): 10 s on 8 vCPUs (AMD EPYC).", "PBEsol relaxation of a clean slab, 2 runs (108 atoms): 28 to 57 s each on one H100.", "search for sites and paths on the learned potential PET-MAD-S v1.6.0 (109 atoms): 427 s on 8 vCPUs (AMD EPYC).", "PBEsol single points that steer the search in the DFT code, 5 runs (109 atoms): 17 to 40 s each on one H100.", "search for sites and paths on the learned potential PET-OMAD-S v1.0.0, corrected to the DFT points so far, 4 runs (109 atoms): 312 to 370 s each on 8 vCPUs (AMD EPYC, Intel Xeon).", "PBEsol points that settle a minimum, and its search for lower states, in the DFT code, 5 runs (109 atoms): 76 to 85 s each on one H100.", "PBEsol points that settle a saddle, and its search for lower states, in the DFT code, 4 runs (109 atoms): 80 to 235 s each on one H100.", "PBEsol single point of a clean slab, with the search for lower states, in the DFT code (108 atoms): 55 s on one H100.", "PBEsol states of a free atom in the DFT code (1 atoms): 9 s on 8 vCPUs (AMD EPYC).", "PBEsol single points for the adatom's vibrations in the DFT code, 6 runs (109 atoms): 47 to 64 s each on one H100.", "r²SCAN+rVV10 single point of a clean slab, with the search for lower states, in the DFT code (108 atoms): 135 s on one H100.", "r²SCAN+rVV10 states of a free atom in the DFT code (1 atoms): 28 s on 8 vCPUs (AMD EPYC).", "r²SCAN+rVV10 points that settle a minimum, and its search for lower states, in the DFT code, 3 runs (109 atoms): 154 to 157 s each on one H100.", "r²SCAN+rVV10 points that settle a saddle, and its search for lower states, in the DFT code, 4 runs (109 atoms): 157 to 327 s each on one H100.", "RPBE relaxation of a bulk metal in the DFT code (2 atoms): 22 s on 8 vCPUs (AMD EPYC).", "RPBE relaxation of a clean slab, 2 runs (108 atoms): 113 to 248 s each on one H100.", "RPBE single point of a clean slab, with the search for lower states, in the DFT code (108 atoms): 318 s on one H100.", "RPBE states of a free atom in the DFT code (1 atoms): 10 s on 8 vCPUs (AMD EPYC).", "RPBE points that settle a minimum, and its search for lower states, in the DFT code, 3 runs (109 atoms): 254 to 328 s each on one H100.", "RPBE points that settle a saddle, and its search for lower states, in the DFT code, 4 runs (109 atoms): 251 to 273 s each on one H100."]}